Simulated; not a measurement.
{"material": "amorphous Si₆₀B₂₉Sr₁₁ oxide", "family": "silicate glasses and oxynitrides", "design": {"base": "Si", "second": "B", "second_percent": 29, "third": "Sr", "third_percent": 11, "fourth": null, "fourth_percent": 0, "nitrogen": 0}, "nominal_atomic_percent": {"B": 10.56, "O": 63.57, "Si": 21.86, "Sr": 4.01}, "method": "One cell of this glass, which learned potentials quenched from the melt and DFT then relaxed. One cell's values scatter about the glass's. Springs kept the hot anions from pairing. So fast a quench leaves more disorder than a real glass has, and the composition may really crystallise or unmix. VASP then calculated the cells in r²SCAN+rVV10 at one k-point, without spin. A cell counts as relaxed if no force is over 0.15 eV/Å. A learned potential proposes how the ions follow a strain or a field, and directions in which it slides are pinned. That can leave one cell's modulus a fifth too high. The moduli are Voigt's averages, an upper bound. Neighbours are counted within 1.32 times the cation's usual distance to its three nearest anions, and their means are over the cations. The mean bond length averages each kind of bond's median. The formation energy is from the elements' crystals and molecules, whose runs had their own cutoff and k-meshes, with no correction. The electrons' responses are plain r²SCAN's. The spectrum is of independent electrons on a finer mesh, with the empty bands raised by HSE06's shift. Tauc's line is fitted where α is 30,000 to 200,000 per cm, and no gap is given where it ends well below the cells' lowest transitions. The index is at 633 nm, from ε∞ in a finite field, with that spectrum's dispersion.", "check_against_measurements": {"summary": "Against measurements on dense films and bulk glasses of oxides and oxynitrides, this method's mean error, and its root-mean-square error in a change, were: density 1% low and 5% (45 cases); Young's modulus 18% low and 21% (29 cases); index 1% high and 3% (34 cases); dielectric constant κ 3% low and 37% (76 cases); Tauc gap 13% low and 23% (31 cases, and 1 with no value). Over amorphous materials of all sorts, they were 1% high and 2% for 50 bond lengths, and 1% high and 13% for 53 coordination numbers. No formation energy or thermal conductivity was compared.", "properties": {"density": {"bar": "met", "least_change_taken_as_resolved": "12%"}, "Young's modulus": {"bar": "missed, with an error in a change of 21% (23% among films), against a bar of 11% and 64% for predicting no change", "least_change_taken_as_resolved": "26%"}, "refractive index": {"bar": "missed, with an error in a change of 4.1% among films, against a bar of 3.5% and 19% for predicting no change", "least_change_taken_as_resolved": "7%"}, "dielectric constant κ": {"bar": "missed, with an error in a change of 37% (45% among films), against a bar of 15% and 90% for predicting no change", "least_change_taken_as_resolved": "45%"}, "Tauc gap": {"bar": "missed, with an error in a change of 23%, against a bar of 9% and 39% for predicting no change", "least_change_taken_as_resolved": "26%"}, "mean bond length": {"bar": "missed, with an error in a change of 2.7% among films, against a bar of 2% and 22% for predicting no change", "least_change_taken_as_resolved": "4%"}, "mean coordination number": {"bar": "missed, with an error in a change of 13% (15% among films), against a bar of 10% and 69% for predicting no change", "least_change_taken_as_resolved": "17%"}}}, "atoms_in_the_cell": {"B": 12, "O": 66, "Si": 22, "Sr": 4}, "density_g_per_cm3": 2.469, "youngs_modulus_gpa": 57.659, "mean_coordination": 4.053, "mean_bond_length_angstrom": 1.746, "formation_energy_ev_per_atom": -2.891, "static_dielectric_constant": 4.951, "refractive_index": 1.511, "tauc_gap_ev": 7.266, "bulk_modulus_gpa": 39.333, "shear_modulus_gpa": 22.959, "electronic_dielectric_constant": 2.257, "hse06_gap_between_levels_at_gamma_ev": 5.755, "failures": [], "structure_from_the_learned_potential": {"cubic_cell_side_angstrom": 11.337, "positions_angstrom": {"B": [[10.899, 5.852, 8.266], [0.136, 10.594, 5.145], [7.291, 9.211, 2.621], [8.525, 4.96, 3.144], [8.094, 3.174, 1.372], [0.402, 3.981, 4.437], [0.19, 3.963, 7.096], [5.107, 5.132, 3.123], [1.585, 7.371, 8.011], [10.199, 0.031, 9.575], [8.21, 1.736, 5.274], [4.265, 0.239, 0.564]], "O": [[10.95, 7.163, 2.028], [0.828, 8.523, 8.351], [0.886, 6.131, 8.299], [7.735, 7.794, 9.719], [6.87, 7.961, 2.926], [3.178, 5.713, 10.738], [7.067, 2.624, 2.279], [8.835, 4.317, 1.975], [0.342, 4.239, 5.748], [8.8, 1.978, 6.463], [6.127, 9.721, 10.233], [8.865, 1.027, 4.285], [5.084, 6.195, 4.046], [5.596, 0.435, 0.405], [3.44, 0.515, 10.856], [1.274, 1.646, 9.982], [0.639, 2.71, 3.921], [9.185, 2.215, 1.057], [10.465, 0.522, 10.871], [0.995, 3.095, 7.747], [1.97, 9.471, 2.142], [2.639, 2.169, 5.475], [9.184, 6.073, 3.577], [6.942, 2.181, 4.964], [5.151, 7.287, 10.103], [2.418, 4.051, 1.263], [4.541, 3.012, 7.129], [4.325, 8.28, 2.466], [2.799, 1.196, 7.858], [10.357, 10.028, 9.386], [3.157, 3.297, 9.347], [7.616, 4.49, 4.032], [11.2, 7.313, 4.698], [0.195, 4.948, 3.464], [9.457, 6.465, 11.254], [10.427, 10.275, 4.328], [5.872, 8.431, 7.854], [9.905, 0.862, 8.565], [4.426, 5.381, 8.401], [9.63, 11.191, 1.988], [5.735, 3.499, 9.584], [10.529, 4.628, 7.75], [7.823, 5.201, 9.533], [7.373, 0.288, 7.912], [8.154, 2.669, 8.976], [5.152, 3.81, 3.701], [7.017, 9.734, 1.405], [9.913, 6.683, 8.727], [2.341, 7.781, 4.092], [4.625, 0.477, 6.015], [0.154, 8.144, 10.955], [2.917, 7.416, 8.653], [3.81, 11.302, 1.818], [8.025, 0.111, 11.127], [7.383, 3.501, 0.141], [5.128, 5.319, 1.833], [2.326, 6.839, 1.623], [5.276, 8.585, 4.934], [0.393, 0.56, 5.536], [1.474, 10.262, 10.23], [1.883, 7.369, 6.536], [7.951, 9.954, 3.595], [1.36, 0.522, 1.056], [1.937, 0.446, 3.559], [0.595, 5.563, 0.233], [0.974, 9.603, 5.528]], "Si": [[4.505, 3.76, 8.552], [6.221, 8.317, 9.394], [9.28, 0.667, 0.625], [6.661, 3.208, 3.744], [9.209, 10.986, 3.537], [6.693, 10.604, 0.093], [10.937, 6.868, 0.425], [1.437, 1.473, 4.7], [2.218, 5.516, 0.686], [5.399, 7.766, 3.591], [2.019, 2.316, 8.704], [2.243, 11.057, 2.186], [8.706, 6.527, 9.797], [1.216, 8.029, 5.24], [7.356, 3.7, 9.88], [3.879, 6.495, 9.533], [8.46, 1.399, 7.985], [2.738, 8.082, 2.548], [10.731, 6.42, 3.448], [0.361, 9.177, 9.714], [1.803, 0.361, 10.816], [3.76, 1.625, 6.572]], "Sr": [[0.15, 3.227, 1.384], [4.372, 7.037, 6.446], [4.819, 3.311, 0.766], [6.298, 10.286, 6.324]]}}, "structure_relaxed_by_dft": {"cubic_cell_side_angstrom": 11.315, "positions_angstrom": {"B": [[10.871, 5.831, 8.274], [0.16, 10.575, 5.143], [7.26, 9.234, 2.641], [8.502, 4.941, 3.152], [8.087, 3.149, 1.379], [0.39, 3.982, 4.43], [0.173, 3.958, 7.087], [5.088, 5.108, 3.094], [1.587, 7.34, 7.993], [10.166, 11.312, 9.544], [8.225, 1.75, 5.26], [4.239, 0.254, 0.541]], "O": [[10.928, 7.166, 2.042], [0.818, 8.489, 8.327], [0.887, 6.097, 8.283], [7.721, 7.802, 9.727], [6.867, 7.963, 2.923], [3.171, 5.673, 10.712], [7.051, 2.596, 2.279], [8.831, 4.287, 1.99], [0.298, 4.244, 5.739], [8.826, 2.009, 6.443], [6.088, 9.713, 10.237], [8.893, 1.063, 4.257], [5.074, 6.18, 4.011], [5.57, 0.482, 0.377], [3.405, 0.518, 10.816], [1.255, 1.656, 9.945], [0.615, 2.709, 3.913], [9.179, 2.189, 1.066], [10.448, 0.5, 10.836], [1.012, 3.108, 7.718], [1.954, 9.449, 2.129], [2.631, 2.201, 5.448], [9.17, 6.044, 3.599], [6.94, 2.165, 4.96], [5.143, 7.271, 10.11], [2.422, 4.015, 1.261], [4.548, 2.996, 7.104], [4.32, 8.269, 2.438], [2.793, 1.188, 7.815], [10.302, 9.965, 9.38], [3.17, 3.272, 9.328], [7.559, 4.483, 4.015], [11.178, 7.306, 4.711], [0.212, 4.952, 3.452], [9.428, 6.459, 11.267], [10.424, 10.26, 4.326], [5.86, 8.413, 7.853], [9.884, 0.824, 8.526], [4.436, 5.363, 8.392], [9.628, 11.142, 1.98], [5.749, 3.468, 9.555], [10.49, 4.605, 7.768], [7.798, 5.207, 9.534], [7.332, 0.351, 7.866], [8.198, 2.688, 8.962], [5.111, 3.777, 3.68], [6.951, 9.791, 1.448], [9.901, 6.674, 8.75], [2.337, 7.74, 4.068], [4.604, 0.479, 5.937], [0.175, 8.111, 10.941], [2.912, 7.398, 8.65], [3.79, 11.29, 1.797], [8.011, 0.106, 11.099], [7.383, 3.476, 0.145], [5.127, 5.28, 1.8], [2.324, 6.812, 1.609], [5.246, 8.582, 4.912], [0.405, 0.564, 5.545], [1.445, 10.245, 10.192], [1.898, 7.333, 6.523], [7.928, 9.973, 3.617], [1.338, 0.529, 1.049], [1.919, 0.455, 3.545], [0.586, 5.535, 0.246], [1.017, 9.589, 5.503]], "Si": [[4.515, 3.74, 8.531], [6.202, 8.31, 9.398], [9.274, 0.645, 0.62], [6.622, 3.182, 3.741], [9.209, 10.976, 3.538], [6.661, 10.614, 0.101], [10.919, 6.851, 0.443], [1.429, 1.482, 4.691], [2.216, 5.484, 0.684], [5.387, 7.756, 3.571], [2.021, 2.31, 8.67], [2.225, 11.036, 2.177], [8.682, 6.529, 9.809], [1.234, 8.009, 5.232], [7.363, 3.692, 9.866], [3.878, 6.476, 9.523], [8.462, 1.42, 7.955], [2.733, 8.061, 2.527], [10.714, 6.416, 3.459], [0.348, 9.139, 9.691], [1.766, 0.367, 10.781], [3.755, 1.624, 6.531]], "Sr": [[0.143, 3.212, 1.385], [4.391, 7.022, 6.436], [4.814, 3.261, 0.749], [6.282, 10.271, 6.308]]}}, "run_times": ["melt and quench on the learned potential PET-MAD-S 1.6 (with VASP's single points, to correct its pressure), 6 runs (96 to 104 atoms): 6,778 to 15,540 s each on 4 vCPUs (AMD EPYC).", "r²SCAN+rVV10 relaxation in VASP, 6 runs (96 to 104 atoms): 250 to 1,579 s each on 16 vCPUs (AMD EPYC, Intel Xeon).", "r²SCAN response to a field in VASP, 4 runs (96 to 104 atoms): 761 to 1,957 s each on 16 vCPUs (AMD EPYC, Intel Xeon).", "r²SCAN response to a field in VASP (again, by damped steps, as the Born charges had missed their sum rule), 3 runs (96 to 99 atoms): 1,104 to 2,058 s each on 16 vCPUs (AMD EPYC, Intel Xeon).", "r²SCAN+rVV10 force constants in VASP, 4 runs (96 to 104 atoms): 449 to 622 s each on 16 vCPUs (AMD EPYC, Intel Xeon).", "r²SCAN+rVV10 elastic constants in VASP, 6 runs (96 to 104 atoms): 616 to 1,797 s each on 16 vCPUs (AMD EPYC, Intel Xeon).", "HSE06 levels in VASP, 4 runs (96 to 104 atoms): 88 to 284 s each on 16 vCPUs (AMD EPYC, Intel Xeon).", "r²SCAN optical spectrum in VASP, 4 runs (96 to 104 atoms): 448 to 864 s each on 16 vCPUs (AMD EPYC, Intel Xeon)."]}